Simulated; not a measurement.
{"formula": "CaSn3S4", "space_group": "Cmmm", "property": "plasma frequency and Fermi velocity", "method": {"name": "r²SCAN", "program": "The DFT code and BoltzTraP2 26.3.1", "known_error": "In our tests on 28 metals, its plasma frequencies missed the measured ones by 13% in the median and were mostly too high, most of all in the magnets Fe and FeSn, at 1.7 and 2.6 times the measured."}, "caution": "Some of these results are doubtful; see the notes after them.", "structure": {"cell": {"a": 8.225, "b": 11.605, "c": 4.094}, "sites": [["Ca", "2a", 0, 0, 0], ["Sn", "2b", 0.5, 0, 0], ["Sn", "4f", 0.25, 0.25, 0.5], ["S", "4h", 0.2432, 0, 0.5], ["S", "4i", 0, 0.2466, 0]], "relaxed_in": "r²SCAN", "starting_structure": "a calculated one from the Alexandria database"}, "values": {"plasma_frequency_eV": null, "rms_fermi_velocity_1e5_m_per_s": null, "resistivity_times_mean_free_path_1e-16_ohm_m2": null}, "ground_state": {"method": "r²SCAN", "program": "dft", "energy_above_hull_meV_per_atom": 95, "magnetic_order": "none"}, "notes_on_the_results": {"notes": ["BoltzTraP2 interpolated the bands from 9265 irreducible k-points. The sums over the Fermi surface are at 300 K, without spin–orbit coupling. The plasma frequency is Drude's, unscreened. All electrons are taken to have one mean free path λ, which isn't calculated. Correlations that make electrons heavier are left out. The figures below failed a check, so they are only a guide, and aren't given as values.", "The plasma frequency is 0.36 eV along c, 0.33 along a and 0.24 along b, with a root mean square of 0.31. The root-mean-square velocity is 5.04 × 10⁵ m/s. On their own k-mesh, these sums have 0.004 states per eV and atom at the Fermi level.", "The resistivity times λ is 2100 × 10⁻¹⁶ Ω m² along c, 2400 along a and 4500 along b, with a harmonic mean of 2700. A product of over 999 isn't given as a value, since it is only rough, and the k-mesh's noise can make it far too low.", "With under 0.02 states per eV and atom at the Fermi level the sums are unsure, since the k-meshes may miss or misjudge such small pockets of carriers.", "These figures aren't settled: between the two densest k-meshes that were used, the lowest, the middle and the highest plasma frequency differ by 0.02, 0.02 and 0.04 eV, and their root mean square by 8%.", "The remaining notes are on the crystal's structure and ground state.", "Another structure of this formula, one from OQMD in space group Pm, lies 37 meV per atom below the crystal.", "The ground state's bands, in r²SCAN, touch or overlap only slightly, and that functional can close a real gap."]}, "run_times": {"this_property": ["r²SCAN single point with band energies (8 atoms, 120 k-points, bands at 74 k-points): 15 s on 4 vCPUs (AMD EPYC).", "r²SCAN single point with band energies, 14 runs (8 atoms, 120 k-points): from 8 s (bands at 320 k-points) to 51 s (bands at 2,317 k-points) on 16 vCPUs, summing to 4.8 min.", "BoltzTraP2, band interpolation and Boltzmann transport, 4 runs (8 atoms, 3 bands): from 5 s (74 irreducible k-points) to 8 s (1,233 irreducible k-points) on 4 vCPUs (AMD EPYC), summing to 24 s.", "BoltzTraP2, band interpolation and Boltzmann transport, 2 runs (8 atoms, 3 bands): 34 s (3,372 irreducible k-points) and 4.4 min (9,265 irreducible k-points) on 32 vCPUs (AMD EPYC).", "Together these used 4.0 vCPU-hours."]}}